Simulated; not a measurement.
{"formula": "V4O7", "space_group": "P-1", "property": "phonon spectrum", "method": {"name": "harmonic phonons by finite displacements in r²SCAN+U", "program": "The DFT code for the forces and phonopy 4.13 for the interpolation, with our own scripts for the force constants and sums", "known_error": "In our tests of r²SCAN on magnetic insulators, mostly with a U, the highest optical frequency at Γ, without any longitudinal shift, was typically 1% from the measured one and at worst 35% (17 crystals), and the entropy, which lacks the spins' part, up to 22% too low (4)."}, "notes": ["The force constants are from frozen waves at 8 distinct wavevectors, on a superlattice that is at least 11 Å across.", "The sums over the modes are given whether or not the crystal survives to each temperature, and leave out anharmonicity, thermal expansion and the spins' part.", "An instability between the calculated wavevectors could be missed, as could a weak one to a uniform strain.", "The Debye temperature is that of a Debye spectrum with the same mean frequency, and can lie far from the usual one, which rests on the sound waves.", "The dispersion's lines are in the reciprocal axes of the conventional cell, and run from Γ up to the wave that doubles the primitive cell. A point with * is interpolated, which is least sure for the lowest branches, and can make a real mode imaginary. Without the LO–TO splitting, its longitudinal modes may be too low at ζ = 0, and any interpolated point is less sure.", "Wavevectors q are in the reciprocal axes of the conventional cell.", "The remaining notes are on the crystal's structure and ground state.", "In our tests on oxides, the gap in r²SCAN with a U missed measured ones by 0.5 eV on average, and was about as often too wide as too narrow.", "r²SCAN+U can choose the wrong magnetic order, or give one to a crystal that really has none."], "caution": "Some of these results are doubtful; see the notes after them.", "values": {"has_imaginary_modes": false, "highest_frequency_cm-1": 752, "optical_frequencies_at_gamma_cm-1": [159, 174, 179, 187, 196, 201, 203, 216, 216, 223, 226, 235, 236, 257, 270, 284, 294, 298, 298, 309, 319, 322, 326, 337, 339, 343, 355, 362, 364, 366, 371, 384, 387, 404, 406, 409, 418, 427, 433, 446, 452, 459, 469, 474, 476, 491, 498, 510, 512, 519, 534, 547, 553, 572, 588, 594, 599, 622, 622, 651, 664, 673, 738], "frequencies_at_zone_boundary_cm-1": {"q = (1/2, 1/2, 0)": [101, 127, 138, 154, 167, 173, 183, 191, 193, 202, 210, 233, 235, 238, 257, 258, 271, 276, 282, 284, 291, 299, 305, 307, 308, 325, 329, 340, 342, 351, 355, 359, 363, 368, 385, 386, 399, 401, 412, 417, 438, 441, 451, 457, 463, 465, 477, 488, 491, 496, 517, 518, 536, 541, 558, 572, 577, 590, 606, 610, 630, 630, 645, 663, 686, 752], "q = (0, 0, 1/2)": [103, 113, 122, 132, 168, 181, 188, 194, 203, 206, 207, 221, 229, 245, 250, 259, 265, 270, 279, 280, 293, 293, 301, 309, 313, 332, 335, 339, 345, 354, 360, 361, 372, 377, 387, 397, 406, 407, 414, 421, 425, 433, 437, 444, 461, 461, 479, 484, 490, 506, 510, 511, 514, 543, 563, 565, 573, 581, 593, 622, 625, 651, 656, 662, 694, 734], "q = (1/2, 0, 0)": [104, 126, 132, 134, 151, 175, 185, 188, 197, 209, 213, 224, 233, 238, 239, 242, 268, 273, 279, 285, 296, 300, 301, 303, 322, 326, 328, 329, 341, 359, 360, 372, 376, 383, 393, 394, 396, 413, 418, 423, 431, 434, 450, 451, 460, 462, 469, 488, 493, 509, 512, 527, 535, 541, 543, 575, 589, 590, 599, 605, 617, 645, 647, 686, 696, 737], "q = (0, 1/2, 0)": [107, 108, 122, 126, 163, 171, 181, 191, 195, 201, 216, 217, 228, 230, 240, 252, 253, 268, 277, 284, 288, 294, 314, 321, 323, 329, 339, 342, 351, 355, 361, 361, 365, 388, 398, 402, 406, 410, 413, 420, 424, 426, 444, 452, 467, 472, 478, 479, 496, 502, 507, 516, 533, 538, 555, 562, 571, 575, 597, 612, 633, 633, 644, 670, 675, 745], "q = (0, 1/2, 1/2)": [117, 123, 130, 135, 164, 179, 180, 185, 200, 206, 211, 230, 233, 239, 241, 253, 266, 276, 281, 282, 296, 301, 306, 312, 318, 319, 335, 337, 345, 353, 358, 370, 380, 383, 390, 392, 405, 409, 412, 420, 429, 431, 435, 443, 446, 467, 476, 482, 491, 494, 512, 512, 534, 541, 553, 556, 573, 582, 603, 616, 623, 631, 648, 655, 688, 744], "q = (1/2, 0, 1/2)": [117, 126, 153, 155, 159, 176, 181, 187, 191, 204, 214, 220, 232, 239, 245, 256, 268, 278, 278, 290, 291, 299, 302, 309, 324, 339, 339, 345, 347, 354, 355, 367, 368, 377, 384, 395, 397, 400, 406, 421, 428, 432, 447, 448, 449, 462, 466, 480, 499, 501, 510, 511, 521, 530, 564, 574, 580, 591, 600, 611, 628, 631, 661, 674, 703, 741], "q = (1/2, 1/2, 1/2)": [131, 132, 146, 153, 184, 188, 190, 193, 203, 203, 218, 221, 229, 245, 248, 251, 258, 266, 280, 285, 303, 304, 306, 315, 319, 321, 336, 344, 346, 346, 349, 366, 375, 380, 380, 389, 390, 396, 404, 409, 420, 436, 444, 458, 464, 466, 469, 486, 494, 502, 503, 504, 519, 532, 546, 559, 581, 604, 613, 617, 633, 633, 650, 670, 693, 750]}, "dispersion_cm-1": {"(ζ, 0, 0)": {"ζ = 0": [0, 0, 0, 159, 174, 179, 187, 196, 201, 203, 216, 216, 223, 226, 235, 236, 257, 270, 283, 294, 298, 298, 309, 319, 322, 326, 337, 339, 343, 355, 362, 364, 366, 371, 384, 387, 404, 406, 409, 418, 427, 433, 446, 452, 459, 469, 474, 476, 491, 498, 510, 512, 519, 534, 547, 553, 572, 588, 594, 599, 622, 623, 651, 664, 673, 738], "ζ = 1/4*": [62, 70, 139, 148, 161, 175, 177, 189, 199, 201, 210, 219, 225, 231, 243, 245, 263, 271, 278, 283, 291, 299, 309, 316, 319, 330, 333, 339, 348, 358, 361, 365, 374, 376, 386, 395, 404, 409, 417, 423, 425, 433, 439, 454, 460, 468, 476, 482, 491, 502, 511, 515, 522, 536, 557, 563, 566, 590, 597, 609, 616, 632, 648, 671, 692, 738], "ζ = 1/2": [104, 126, 132, 134, 151, 175, 185, 188, 197, 209, 213, 224, 233, 238, 239, 242, 268, 273, 279, 285, 296, 300, 301, 303, 322, 326, 328, 329, 341, 359, 360, 372, 376, 383, 393, 394, 396, 413, 418, 423, 431, 434, 450, 451, 460, 462, 469, 488, 493, 509, 512, 527, 535, 541, 543, 575, 589, 590, 599, 605, 617, 645, 647, 686, 696, 737]}, "(0, ζ, 0)": {"ζ = 0": [0, 0, 0, 159, 174, 179, 187, 196, 201, 203, 216, 216, 223, 226, 235, 236, 257, 270, 283, 294, 298, 298, 309, 319, 322, 326, 337, 339, 343, 355, 362, 364, 366, 371, 384, 387, 404, 406, 409, 418, 427, 433, 446, 452, 459, 469, 474, 476, 491, 498, 510, 512, 519, 534, 547, 553, 572, 588, 594, 599, 622, 623, 651, 664, 673, 738], "ζ = 1/4*": [58, 60, 114, 156, 160, 166, 188, 190, 195, 200, 208, 212, 226, 229, 243, 250, 261, 271, 283, 291, 297, 304, 310, 322, 324, 326, 332, 336, 346, 353, 361, 363, 368, 380, 385, 395, 403, 409, 415, 419, 423, 434, 443, 454, 464, 472, 473, 481, 493, 501, 507, 513, 520, 542, 545, 562, 570, 583, 598, 605, 616, 635, 644, 665, 678, 743], "ζ = 1/2": [107, 108, 122, 126, 163, 171, 181, 191, 195, 201, 216, 217, 228, 230, 240, 252, 253, 268, 277, 284, 288, 294, 314, 321, 323, 329, 339, 342, 351, 355, 361, 361, 365, 388, 398, 402, 406, 410, 413, 420, 424, 426, 444, 452, 467, 472, 478, 479, 496, 502, 507, 516, 533, 538, 555, 562, 571, 575, 597, 612, 633, 633, 644, 670, 675, 745]}, "(0, 0, ζ)": {"ζ = 0": [0, 0, 0, 159, 174, 179, 187, 196, 201, 203, 216, 216, 223, 226, 235, 236, 257, 270, 283, 294, 298, 298, 309, 319, 322, 326, 337, 339, 343, 355, 362, 364, 366, 371, 384, 387, 404, 406, 409, 418, 427, 433, 446, 452, 459, 469, 474, 476, 491, 498, 510, 512, 519, 534, 547, 553, 572, 588, 594, 599, 622, 623, 651, 664, 673, 738], "ζ = 1/4*": [61, 64, 118, 149, 162, 172, 184, 184, 199, 206, 212, 222, 237, 238, 248, 252, 254, 270, 282, 287, 294, 298, 304, 312, 320, 329, 334, 347, 351, 353, 359, 366, 368, 375, 385, 387, 397, 408, 416, 421, 429, 432, 442, 449, 456, 462, 479, 487, 494, 496, 508, 515, 521, 526, 552, 563, 575, 586, 590, 614, 623, 629, 652, 667, 682, 739], "ζ = 1/2": [103, 113, 122, 132, 168, 181, 188, 194, 203, 206, 207, 221, 229, 245, 250, 259, 265, 270, 279, 280, 293, 293, 301, 309, 313, 332, 335, 339, 345, 354, 360, 361, 372, 377, 387, 397, 406, 407, 414, 421, 425, 433, 437, 444, 461, 461, 479, 484, 490, 506, 510, 511, 514, 543, 563, 565, 573, 581, 593, 622, 625, 651, 656, 662, 694, 734]}}, "density_of_states": {"bin_width_cm-1": 40, "percent_of_modes": [0, 0, 2, 4, 7, 7, 8, 9, 9, 9, 8, 7, 8, 5, 5, 5, 3, 2, 2]}, "mean_frequency_cm-1": 386, "mean_frequency_by_element_cm-1": {"V": 295, "O": 437}, "debye_temperature_of_the_mean_frequency_K": 740, "widest_gap_cm-1": 30, "branch_groups": [{"branches": 65, "range_cm-1": [0, 704], "kinetic_energy_percent": {"O": 63, "V": 37}}, {"branches": 1, "range_cm-1": [734, 752], "kinetic_energy_percent": {"O": 84, "V": 16}}], "zero_point_energy_meV_per_atom": 71.7, "vibrational_free_energy_meV_per_atom": {"50 K": 72, "100 K": 71, "200 K": 65, "298 K": 53, "600 K": -21, "1000 K": -174}, "vibrational_entropy_J_per_K_mol_atoms": {"50 K": 0.4, "100 K": 2.4, "200 K": 9.0, "298 K": 15.5, "600 K": 30.3, "1000 K": 42.4}, "isochoric_heat_capacity_J_per_K_mol_atoms": {"50 K": 1.1, "100 K": 5.5, "200 K": 14.0, "298 K": 18.6, "600 K": 23.0, "1000 K": 24.2}, "isochoric_specific_heat_at_298_K_J_per_g_K": 0.647, "mean_on_site_force_constant_N_per_m": {"V": 314, "O": 200}, "rms_displacement_along_one_axis_at_298_K_Å": {"V": 0.06, "O": 0.071}, "rms_displacement_along_one_axis_at_0_K_Å": {"V": 0.037, "O": 0.053}, "rms_displacement_by_axis_at_298_K_Å": {"V": {"a": 0.059, "b": 0.06, "c": 0.059}, "O": {"a": 0.071, "b": 0.072, "c": 0.072}}}, "measured": ["Measured: Debye temperature 729 K.", "Measured: standard entropy 218 J/(mol K) (298 K).", "Measured: standard entropy 218 J/(mol K), or 19.8 J/(K·mol of atoms) (298 K)."], "structure": {"cell": {"a": 5.553, "b": 6.854, "c": 6.966, "alpha": 63.31, "beta": 71.54, "gamma": 76.48}, "sites": [["V", "2i", 0.193, 0.0972, 0.2565], ["V", "2i", 0.1868, 0.102, 0.7542], ["V", "2i", 0.2754, 0.632, 0.5925], ["V", "2i", 0.2776, 0.6259, 0.0894], ["O", "2i", 0.03, 0.1689, 0.0155], ["O", "2i", 0.0851, 0.4001, 0.2513], ["O", "2i", 0.1655, 0.7725, 0.3021], ["O", "2i", 0.201, 0.944, 0.5726], ["O", "2i", 0.3576, 0.3294, 0.593], ["O", "2i", 0.4041, 0.525, 0.8496], ["O", "2i", 0.4528, 0.8902, 0.8709]], "relaxed_in": "r²SCAN+U (U = 1 eV on V)", "starting_structure": "a measured one from the Crystallography Open Database"}, "ground_state": {"method": "r²SCAN+U", "program": "dft", "energy_above_hull_meV_per_atom": 0, "magnetic_order": "ferromagnetic"}, "notes_on_the_results": {"notes": ["With so small a gap the electrons are smeared by 0.15 eV, as a metal's are, which can put some of them across it.", "The band gap in r²SCAN+U is too small for Born charges, so the LO–TO splitting is left out near Γ, and the top of each band of modes may be too low. So may the highest frequency, and any gap between the bands may be too wide or not be real.", "The zone's boundary is listed only where a wave doubles the cell. The softest mode there has 77% of its kinetic energy on V and 23% on O, and moves the atoms mostly along c. V moves furthest.", "The forces are those of its calculated ferromagnetic order at 0 K.", "The remaining notes are on the crystal's structure and ground state.", "Learned potentials relaxed some other structures of this formula and put them higher, and DFT didn't calculate them, so one may still be lower."]}, "run_times": {"this_property": ["r²SCAN+U single point, 298 runs (spin-polarised): from 72 s (22 atoms, 256 k-points) to 8.8 min (44 atoms, 128 k-points) on 16 vCPUs (AMD EPYC), summing to 21 h.", "phonopy, phonon spectrum and thermal properties from given force constants (22 atoms): 3 s on 4 vCPUs (AMD EPYC).", "phonopy, phonon density of states from given force constants (22 atoms): 2 s on 4 vCPUs (AMD EPYC).", "phonopy, phonon dispersion from given force constants (22 atoms): 2 s on 4 vCPUs (AMD EPYC).", "Together these used 343 vCPU-hours."]}}